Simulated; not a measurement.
{"formula": "CuSnSb2", "space_group": "I-42d", "property": "orbital make-up of the electronic states", "method": {"name": "r²SCAN+rVV10, with Löwdin's projections of the states", "program": "our DFT code", "known_error": "In our tests on 61 crystals, our DFT code and VASP agreed within 0.05 eV on a centre and 1 point on a share nine times in ten, but another choice of orbitals often changes a share by 10 to 60% of itself, and typically moves a centre by 0.1 eV, or by 0.3 for an early metal's d and 0.7 for a metal's p."}, "notes": ["Our DFT code projects the states on free atoms' orbitals, made orthogonal by Löwdin's method, and our own script averages over energy, so counts and shares are approximate.", "A shell's centre is the mean energy of the middle 80% of its filled states, over all its element's atoms, and its marks are the means around their 10% and 90% points. Its count includes its share of the bonds, so a formally empty shell has one too.", "Energies are from the Fermi level, and states are counted down to −12 eV, or −17 for Sn 5s, Sn 5p, Sb 5s and Sb 5p. A shell may have gaps between its marks, so its centre is a mean and needn't be a level. Weight in a distant band can pull a mark far out, and the centre too.", "Densities of states are of both spins, and are converged to about 5%, except beside narrow peaks and in dips. Those at the Fermi level are averaged over about 0.1 eV, so beside a steep edge they take in its tail.", "The rest of the states lies in shells that aren't named, such as most elements' outer s, or in no orbital, as between the atoms. Most metals' empty p shells aren't projected on, so their neighbours' counts and shares take in part of that weight.", "These states are calculated without spin–orbit coupling, which would split Sb 5p and Sn 5p."], "structure": {"cell": {"a": 6.157, "c": 12.276}, "sites": [["Cu", "4a", 0, 0, 0], ["Sn", "4b", 0, 0, 0.5], ["Sb", "8d", 0.2045, 0.25, 0.125]], "relaxed_in": "r²SCAN+rVV10", "starting_structure": "a calculated one from the Alexandria database"}, "values": {"filled_shells": {"Cu 3d": {"electrons_per_atom": 9.7, "centre_eV": -3.02, "lower_mark_eV": -3.6, "upper_mark_eV": -1.9}, "Sn 5s": {"electrons_per_atom": 1.4, "centre_eV": -7.59, "lower_mark_eV": -10.7, "upper_mark_eV": -4.1}, "Sn 5p": {"electrons_per_atom": 2.4, "centre_eV": null, "lower_mark_eV": null, "upper_mark_eV": -0.9}, "Sb 5s": {"electrons_per_atom": 1.7, "centre_eV": -9.24, "lower_mark_eV": -10.7, "upper_mark_eV": -3.9}, "Sb 5p": {"electrons_per_atom": 3.5, "centre_eV": -2.65, "lower_mark_eV": -5.7, "upper_mark_eV": -0.6}}, "states_at_the_fermi_level_per_eV_per_atom": 0.53, "mean_states_per_eV_per_atom_in_ranges_from_the_fermi_level": {"−1.5 to 0 eV": 0.56, "−0.3 to 0 eV": 0.49, "0 to 0.3 eV": 0.44, "0 to 1.5 eV": 0.19}, "shares_at_the_fermi_level_percent": {"Sb 5p": 67, "Cu 3d": 13, "Sn 5p": 11, "Sb 5s": 3, "Sn 5s": 1, "the rest": 5}, "states_at_the_fermi_level_per_eV_per_atom_of_its_element": {"Cu 3d": 0.28, "Sn 5s": 0.025, "Sn 5p": 0.23, "Sb 5s": 0.029, "Sb 5p": 0.7}}, "ground_state": {"method": "r²SCAN+rVV10", "program": "our DFT code", "energy_above_hull_meV_per_atom": 91, "magnetic_order": "none"}, "notes_on_the_results": {"notes": ["Part of Sn 5p lies far down, among the s bands, which pull its lower mark down to −9.5 eV, and can pull its centre too, which comes out at −3.36 eV, so neither is given as a value.", "Within 1.5 eV of the Fermi level the density of states, per eV and atom and averaged over about 0.1 eV, is highest (0.68) at −1.00 eV. Within 1.5 eV of the Fermi level it is lowest (0.029) at +1.15 eV."]}, "run_times": {"this_property": ["Our DFT code, r²SCAN+rVV10 single point with density of states (8 atoms, 7×7×7 k-mesh, 12×12×12 k-mesh for the density of states): 52 s on 16 vCPUs (Intel Xeon)."]}}